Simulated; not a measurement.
{"formula": "AuRhS2", "space_group": "R-3m", "property": "band gap", "method": {"name": "HSE06, without phonons or spin–orbit coupling, but for the values that name the coupling", "program": "dft"}, "notes": ["HSE06's band edges were sought on its k-mesh, at points where the ground state's bands lie at or near their edges, and where its own levels pointed to a narrower gap. So a place that symmetry doesn't fix is usually taken from those bands, and is only rough.", "The change that spin–orbit coupling makes to the gap is from HSE06 made self-consistent with it.", "Coordinates of k are in the reciprocal axes of the conventional cell."], "structure": {"cell": {"a": 3.548, "c": 20.897}, "sites": [["Au", "3a", 0, 0, 0], ["Rh", "3b", 0, 0, 0.5], ["S", "6c", 0, 0, 0.1099]], "relaxed_in": "r²SCAN", "starting_structure": "a calculated one from the Open Quantum Materials Database"}, "values": {"band_gap_eV": 1.61, "gap_type": "indirect", "valence_top_at": "near k = (0.13, 0, 1.25)", "conduction_bottom_at": "near k = (0, 0.32, 0.87)", "least_direct_gap_eV": 2.34, "least_direct_gap_at": "near k = (0, 0.28, 0.93)", "band_gap_with_spin_orbit_eV": 1.53, "least_direct_gap_with_spin_orbit_eV": 2.31}, "ground_state": {"method": "r²SCAN", "program": "dft", "energy_above_hull_meV_per_atom": 0, "band_gap_eV": 0.92, "band_gap_with_spin_orbit_eV": 0.89, "magnetic_order": "none"}, "notes_on_the_results": {"on_the_method": {"known_error": "In our tests on 13 compounds of Ru, Rh or Os without moments, to which it gave under 2.3 eV, HSE06's gap was always wider than the measured one, by 0.35 eV on average."}}, "run_times": {"this_property": ["HSE06 single point with band energies, 2 runs (4 atoms, bands at 4 k-points): 6 s (50 k-points) and 20 s (256 k-points) on 16 vCPUs (AMD EPYC).", "HSE06+SOC single point with band energies (4 atoms, 50 k-points, bands at 4 k-points): 18 s on 16 vCPUs (AMD EPYC).", "Together these used 12 vCPU-minutes."]}}